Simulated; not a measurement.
{"formula": "BiAtBr4", "space_group": "C2/c", "property": "relaxed structure and formation energy", "method": {"name": "r²SCAN+rVV10", "program": "dft", "known_error": "On layered crystals in our tests, it missed measured formation enthalpies by 0.08 eV per atom and volumes by 1.9% on average."}, "notes": ["A learned potential took the relaxation's first steps, and DFT finished it. No distortion of lower symmetry was looked for, except any that an order of spins or orbitals brings, so the crystal may be unstable against one.", "The values with spin–orbit coupling rest on a further run, with no atom moved. All the others leave it out. In our tests on four compounds of Pb, formation energies lay 0.12 eV per atom below measured enthalpies on average without the coupling, and 0.03 below with it.", "The hull is built from a list of measured and predicted phases of these elements, in the same method. Most of those were relaxed by a learned potential and then loosely by DFT, which in a few left the potential's cell as it was.", "A label such as Br1 counts that element's sites, in the structure's order.", "Our list of phases has no other structure of this formula, so none was compared.", "Nearly all the compounds of At from which the hull is built are copies of like elements' compounds, so a missing competing phase is likelier than usual.", "Spin–orbit coupling, left out unless a result names it, is strong in At. In our r²SCAN tests it raised four astatides' formation energies by 0.2 eV per At atom, lowered KAtF₄'s by as much, and narrowed the astatides' gaps by up to 0.9 eV.", "Astatine has no stable isotope, so this crystal is radioactive.", "Its two gaps alone don't show whether spin–orbit coupling has inverted the bands.", "Without spin–orbit coupling, the gap in r²SCAN+rVV10 of a compound of Pb, Bi or Po can be far wider than the real one, as it is in PbTe and Bi₂Te₃.", "With spin–orbit coupling a gap in r²SCAN+rVV10 is usually too narrow, unless the bands are inverted, so it needn't be nearer the real one than the gap without."], "caution": "Some of these results are doubtful; see the notes after them.", "values": {"formation_energy_eV_per_atom": -0.535, "energy_above_hull_meV_per_atom": 51, "band_gap_eV": 1.91, "gap_is_direct": false, "least_direct_gap_eV": 2.11, "density_g_per_cm3": 5.18, "volume_Å3_per_atom": 39.45, "magnetic_order": "none", "formation_energy_with_spin_orbit_eV_per_atom": -0.492, "band_gap_with_spin_orbit_eV": 1.0, "least_direct_gap_with_spin_orbit_eV": 1.15, "dimensions_of_bonding": 2, "is_polar": false, "nearest_neighbours_Å": {"At–Br": 2.79, "Bi–Br": 2.82}, "neighbours": {"Bi": "6 Br (2 at 2.82, 2 at 2.91 and 2 at 2.95 Å)", "At": "2 Br at 2.79 Å (178° apart)", "Br1": "1 At at 2.79 Å and 1 Bi at 2.95 Å (At–Br–Bi 87°)", "Br2": "2 Bi at 2.82 and 2.91 Å (96° apart)"}, "lowest_mixture_of_other_formulas": [{"formula": "BiBr3", "space_group": "C2/m", "share_of_atoms": 0.667, "formation_energy_eV_per_atom": -0.814, "structure_is_from": "the Materials Project"}, {"formula": "AtBr", "space_group": "Cmcm", "share_of_atoms": 0.333, "formation_energy_eV_per_atom": -0.13, "structure_is_by_analogy": true}], "energy_above_that_mixture_meV_per_atom": 51}, "structure": {"cell": {"a": 6.575, "b": 20.607, "c": 6.996, "beta": 92.88}, "sites": [["Bi", "4e", 0, 0.0591, 0.25], ["At", "4e", 0, 0.6652, 0.25], ["Br", "8f", 0.1538, 0.1623, 0.0022], ["Br", "8f", 0.2565, 0.0344, 0.5939]], "relaxed_in": "r²SCAN+rVV10", "before_relaxation": {"source": "a guess, made by putting other elements into another crystal's structure, with its cell estimated from like compounds, by learned potentials and a fit to DFT's volumes", "space_group": "C2/c", "cell": {"a": 8.158, "b": 19.386, "c": 7.158, "beta": 94.61}, "sites": [["Bi", "4e", 0, 0.0538, 0.25], ["At", "4e", 0, 0.6583, 0.25], ["Br", "8f", 0.1815, 0.1618, 0.0812], ["Br", "8f", 0.2048, 0.0487, 0.5942]]}}, "notes_on_the_results": {"notes": ["The crystal's relaxation moved far from the starting structure.", "Through its 6 Br, Bi shares edges with 2 Bi. That count leaves out At.", "The strongest bonds, judged by their lengths, form layers, and the shortest contact between those is Br–Br at 3.83 Å.", "The formation energy is relative to rhombohedral Bi, solid At₂ (a calculated form, as the solid has never been made) and solid Br₂.", "No moments survive from a start with parallel spins.", "The band gap is indirect, from the zone-boundary point k = (0, 1, 0) to a point near k = (0.48, 0, −0.02). The least direct gap lies at a point near k = (0.54, 0.01, −0.04). Here k is in the reciprocal axes of the conventional cell."]}, "run_times": {"relaxation_and_ground_state": ["The learned potential PET-MAD, first guess at the structure, which DFT may not use (12 atoms): 27 s on 4 vCPUs (Intel Xeon).", "r²SCAN+rVV10 single point, 2 runs (12 atoms): 35 s (12 k-points) and 1.8 min (20 k-points, spin-polarised) on 4 vCPUs (Intel Xeon).", "r²SCAN+rVV10 relaxation, unconverged (12 atoms, 20 k-points, 30 steps): 2.9 min on 16 vCPUs (AMD EPYC).", "r²SCAN+rVV10 relaxation, 3 runs (12 atoms): from 10 s (24 k-points, 2 steps) to 5.9 min (20 k-points, 36 steps) on 16 vCPUs, summing to 6.3 min.", "r²SCAN+rVV10 single point with band energies, 3 runs (12 atoms, 24 k-points): from 9 s (bands at 50 k-points) to 15 s (bands at 25 k-points) on 16 vCPUs, summing to 34 s.", "r²SCAN+rVV10+SOC single point with band energies, 2 runs (12 atoms, 12 k-points): 72 s (bands at 14 k-points) and 14 min (with a search for the band edges over many further k-points) on 16 vCPUs (Intel Xeon).", "Together these used 6.8 vCPU-hours."]}}